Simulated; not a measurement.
{"material": "Pb(001) on C(0001) (graphite structure)", "family": "metal films on covalent crystals", "design": {"metal": "Pb(001)", "substrate": "graphite(0001)"}, "interface": "Pb(001) on C(0001) (graphite structure)", "metal_structure": "fcc", "model": "A clean film on a clean face, at 0 K. It is strained to a common cell with at least six of its atoms to a layer, and never to a smaller one or a multiple of that, even where the two lattices match, so it usually meets the face at many different sites. The work of adhesion is the work to part them, or twice the metal's surface energy if that is less. The contact angle follows from it by the Young–Dupré equation.", "method": "r²SCAN+rVV10 with PAW at 450 eV, in the DFT code. The learned potential PET-MAD searched for the face's reconstruction and the film's placing, and DFT relaxed the lowest that it found, with the ceramic's lower half held and the film's outer layers rigid. There is no dipole correction. The ceramic's surface energy is for a slab 50 Å thick, with four times the layers of the one under the film and all its atoms free, by r²SCAN+rVV10, with its own PAW datasets and a smooth cutoff centred on 450 eV, with a dipole correction and 0.05 eV of smearing. A slab half as thick gives the same within 1%. Each material's crystal, the ceramic's surface energy, the metal's and an insulator's band edges were calculated once beforehand, and aren't among this design's timed runs. The crystals and edges are from the DFT code, and a surface energy whose method isn't given above is from the DFT code.", "check_against_measurements": {"summary": "This method failed its check. The work of adhesion was compared with published wetting, mostly read at second hand. Nearly all is of liquid drops, whose works were divided by 0.78, the median ratio of the liquids' measured tensions to the calculated surface energies. On 27 pairs, changes were 0.65 J/m² off, where 0.45 was allowed and predicting none gives 0.61, and the values were 0.7 J/m² too high on average, perhaps because the measured faces were oxidised. Changes of metal on one crystal were 0.44 off, against 0.70, and changes of crystal 0.92, against 0.36. The angle was not scored, and the height and the barrier are unchecked. Only six of the listed crystals were compared, and no film of Sb, Bi or a compound.", "properties": {}}, "caution": "Some of these results are doubtful; see the notes after them.", "work_of_adhesion_J_per_m2": 0.33, "work_to_part_J_per_m2": 0.33, "work_to_part_before_sides_relax_J_per_m2": 0.33, "work_to_part_by_PET_MAD_J_per_m2": 0.01, "given_back_as_sides_relax_J_per_m2": {"film": 0.0, "ceramic": 0.0}, "contact_angle_degrees": 107, "metal_surface_energy_J_per_m2": 0.47, "ceramic_surface_energy_mean_of_both_faces_J_per_m2": 0.22, "first_layer_above_highest_ceramic_atom_angstrom": 3.61, "first_layer_to_nearest_ceramic_atom": {"Pb–C": {"least_angstrom": 3.64, "mean_angstrom": 3.7, "film_atoms": 6, "film_atoms_near_the_least": 6, "near_means_within_angstrom": 0.35}}, "in_the_top_angstrom_of_a_cell_of_the_bare_face": "2 C", "area_angstrom2": 73.1, "film_principal_strains": [0.0388, -0.0445], "angle_as_laid_between_film_shortest_in_plane_bond_and_face_shortest_repeat_degrees": 12.2, "k_mesh": [5, 2, 1], "structure_relaxed_by_PET_MAD": {"cell_angstrom": [[-4.91, 0.0, 0.0], [1.228, -14.883, 0.0], [0.0, 0.0, 34.55]], "elements": ["C", "C", "C", "C", "C", "C", "C", "C", "C", "C", "C", "C", "C", "C", "C", "C", "C", "C", "C", "C", "C", "C", "C", "C", "C", "C", "C", "C", "C", "C", "C", "C", "C", "C", "C", "C", "C", "C", "C", "C", "C", "C", "C", "C", "C", "C", "C", "C", "C", "C", "C", "C", "C", "C", "C", "C", "C", "C", "C", "C", "C", "C", "C", "C", "C", "C", "C", "C", "C", "C", "C", "C", "C", "C", "C", "C", "C", "C", "C", "C", "C", "C", "C", "C", "C", "C", "C", "C", "C", "C", "C", "C", "C", "C", "C", "C", "C", "C", "C", "C", "C", "C", "C", "C", "C", "C", "C", "C", "C", "C", "C", "C", "Pb", "Pb", "Pb", "Pb", "Pb", "Pb", "Pb", "Pb", "Pb", "Pb", "Pb", "Pb", "Pb", "Pb", "Pb", "Pb", "Pb", "Pb", "Pb", "Pb", "Pb", "Pb", "Pb", "Pb"], "positions_angstrom": [[-2.492, -12.774, 5.5], [-3.719, -10.648, 5.5], [-0.037, -12.774, 5.5], [-1.264, -10.648, 5.5], [-2.492, -8.522, 5.5], [-3.719, -6.396, 5.5], [-0.037, -8.522, 5.5], [-1.264, -6.396, 5.5], [-2.492, -4.269, 5.5], [-3.719, -2.143, 5.5], [-0.037, -4.269, 5.5], [-1.264, -2.143, 5.5], [-2.492, -0.017, 5.5], [-0.037, -0.017, 5.5], [-1.264, -12.065, 5.5], [-2.492, -9.939, 5.5], [-3.719, -12.065, 5.5], [-0.037, -9.939, 5.5], [-1.264, -7.813, 5.5], [-2.492, -5.687, 5.5], [-3.719, -7.813, 5.5], [-0.037, -5.687, 5.5], [-1.264, -3.561, 5.5], [-2.492, -1.434, 5.5], [-3.719, -3.561, 5.5], [-0.037, -1.434, 5.5], [-0.037, -14.192, 5.5], [-2.492, -14.192, 5.5], [-2.455, -12.757, 9.065], [-3.683, -10.631, 9.065], [0.0, -12.757, 9.065], [-1.228, -10.631, 9.065], [-2.455, -8.505, 9.065], [-3.683, -6.378, 9.065], [0.0, -8.505, 9.065], [-1.228, -6.378, 9.065], [-2.455, -4.252, 9.065], [-3.683, -2.126, 9.065], [0.0, -4.252, 9.065], [-1.228, -2.126, 9.065], [-2.455, -0.0, 9.065], [0.0, 0.0, 9.065], [-2.455, -11.34, 9.065], [-3.683, -9.213, 9.065], [0.0, -11.34, 9.065], [-1.228, -9.213, 9.065], [-2.455, -7.087, 9.065], [-3.683, -4.961, 9.065], [0.0, -7.087, 9.065], [-1.228, -4.961, 9.065], [-2.455, -2.835, 9.065], [-3.683, -0.709, 9.065], [0.0, -2.835, 9.065], [-1.228, -0.709, 9.065], [-1.228, -13.466, 9.065], [-3.683, -13.466, 9.065], [-2.438, -12.762, 12.858], [-3.666, -10.636, 12.853], [0.017, -12.762, 12.857], [-1.21, -10.636, 12.852], [-2.438, -8.509, 12.86], [-3.666, -6.383, 12.875], [0.017, -8.509, 12.861], [-1.21, -6.383, 12.875], [-2.438, -4.257, 12.884], [-3.666, -2.131, 12.883], [0.017, -4.257, 12.885], [-1.21, -2.131, 12.884], [-2.438, -0.005, 12.87], [0.017, -0.005, 12.87], [-1.21, -12.053, 12.855], [-2.438, -9.927, 12.856], [-3.666, -12.053, 12.854], [0.017, -9.927, 12.855], [-1.21, -7.801, 12.865], [-2.438, -5.674, 12.879], [-3.666, -7.801, 12.865], [0.017, -5.674, 12.879], [-1.21, -3.548, 12.885], [-2.438, -1.422, 12.88], [-3.666, -3.548, 12.886], [0.017, -1.422, 12.88], [0.017, -14.179, 12.866], [-2.438, -14.179, 12.866], [-2.42, -12.737, 16.559], [-3.648, -10.61, 16.558], [0.035, -12.737, 16.561], [-1.192, -10.611, 16.558], [-2.42, -8.485, 16.567], [-3.647, -6.358, 16.584], [0.035, -8.484, 16.567], [-1.192, -6.359, 16.586], [-2.42, -4.232, 16.596], [-3.647, -2.106, 16.573], [0.036, -4.232, 16.597], [-1.192, -2.106, 16.575], [-1.192, -14.863, 16.558], [-3.648, -14.862, 16.558], [-2.42, -11.32, 16.557], [-3.648, -9.193, 16.562], [0.035, -11.319, 16.56], [-1.192, -9.194, 16.56], [-2.42, -7.068, 16.577], [-3.647, -4.94, 16.596], [0.035, -7.067, 16.578], [-1.192, -4.941, 16.597], [-2.42, -2.815, 16.582], [-3.648, -0.688, 16.558], [0.035, -2.815, 16.582], [-1.192, -0.688, 16.562], [-1.192, -13.446, 16.556], [-3.648, -13.445, 16.559], [-2.68, -16.14, 21.392], [-5.337, -13.654, 21.378], [-2.287, -21.075, 21.378], [-4.931, -18.624, 21.334], [-1.867, -26.062, 21.403], [-4.528, -23.574, 21.405], [-5.131, -16.142, 23.723], [-2.882, -13.658, 23.735], [-4.738, -21.076, 23.727], [-2.475, -18.611, 23.719], [-4.317, -26.057, 23.743], [-2.074, -23.562, 23.739], [-2.692, -16.133, 26.573], [-5.352, -13.653, 26.573], [-2.283, -21.094, 26.573], [-4.942, -18.614, 26.573], [-1.874, -26.055, 26.573], [-4.533, -23.575, 26.573], [-5.147, -16.133, 29.05], [-2.897, -13.653, 29.05], [-4.738, -21.094, 29.05], [-2.487, -18.614, 29.05], [-4.329, -26.055, 29.05], [-2.078, -23.575, 29.05]]}, "structure_relaxed_by_DFT": {"cell_angstrom": [[-4.91, 0.0, 0.0], [1.228, -14.883, 0.0], [0.0, 0.0, 34.55]], "elements": ["C", "C", "C", "C", "C", "C", "C", "C", "C", "C", "C", "C", "C", "C", "C", "C", "C", "C", "C", "C", "C", "C", "C", "C", "C", "C", "C", "C", "C", "C", "C", "C", "C", "C", "C", "C", "C", "C", "C", "C", "C", "C", "C", "C", "C", "C", "C", "C", "C", "C", "C", "C", "C", "C", "C", "C", "C", "C", "C", "C", "C", "C", "C", "C", "C", "C", "C", "C", "C", "C", "C", "C", "C", "C", "C", "C", "C", "C", "C", "C", "C", "C", "C", "C", "C", "C", "C", "C", "C", "C", "C", "C", "C", "C", "C", "C", "C", "C", "C", "C", "C", "C", "C", "C", "C", "C", "C", "C", "C", "C", "C", "C", "Pb", "Pb", "Pb", "Pb", "Pb", "Pb", "Pb", "Pb", "Pb", "Pb", "Pb", "Pb", "Pb", "Pb", "Pb", "Pb", "Pb", "Pb", "Pb", "Pb", "Pb", "Pb", "Pb", "Pb"], "positions_angstrom": [[-2.492, -12.774, 5.5], [-3.719, -10.648, 5.5], [-0.037, -12.774, 5.5], [-1.264, -10.648, 5.5], [-2.492, -8.522, 5.5], [-3.719, -6.396, 5.5], [-0.037, -8.522, 5.5], [-1.264, -6.396, 5.5], [-2.492, -4.269, 5.5], [-3.719, -2.143, 5.5], [-0.037, -4.269, 5.5], [-1.264, -2.143, 5.5], [-2.492, -0.017, 5.5], [-0.037, -0.017, 5.5], [-1.264, -12.065, 5.5], [-2.492, -9.939, 5.5], [-3.719, -12.065, 5.5], [-0.037, -9.939, 5.5], [-1.264, -7.813, 5.5], [-2.492, -5.687, 5.5], [-3.719, -7.813, 5.5], [-0.037, -5.687, 5.5], [-1.264, -3.561, 5.5], [-2.492, -1.434, 5.5], [-3.719, -3.561, 5.5], [-0.037, -1.434, 5.5], [-0.037, -14.192, 5.5], [-2.492, -14.192, 5.5], [-2.455, -12.757, 9.065], [-3.683, -10.631, 9.065], [0.0, -12.757, 9.065], [-1.228, -10.631, 9.065], [-2.455, -8.505, 9.065], [-3.683, -6.378, 9.065], [0.0, -8.505, 9.065], [-1.228, -6.378, 9.065], [-2.455, -4.252, 9.065], [-3.683, -2.126, 9.065], [0.0, -4.252, 9.065], [-1.228, -2.126, 9.065], [-2.455, 0.0, 9.065], [0.0, 0.0, 9.065], [-2.455, -11.34, 9.065], [-3.683, -9.213, 9.065], [0.0, -11.34, 9.065], [-1.228, -9.213, 9.065], [-2.455, -7.087, 9.065], [-3.683, -4.961, 9.065], [0.0, -7.087, 9.065], [-1.228, -4.961, 9.065], [-2.455, -2.835, 9.065], [-3.683, -0.709, 9.065], [0.0, -2.835, 9.065], [-1.228, -0.709, 9.065], [-1.228, -13.466, 9.065], [-3.683, -13.466, 9.065], [-2.444, -12.722, 12.463], [-3.672, -10.596, 12.464], [0.011, -12.722, 12.463], [-1.217, -10.596, 12.464], [-2.444, -8.47, 12.461], [-3.672, -6.343, 12.456], [0.011, -8.47, 12.461], [-1.217, -6.343, 12.456], [-2.444, -4.217, 12.454], [-3.672, -2.091, 12.455], [0.011, -4.217, 12.454], [-1.217, -2.091, 12.456], [-2.444, 0.035, 12.46], [0.011, 0.035, 12.46], [-1.217, -12.014, 12.464], [-2.444, -9.888, 12.463], [-3.672, -12.014, 12.464], [0.011, -9.888, 12.463], [-1.217, -7.761, 12.459], [-2.444, -5.635, 12.455], [-3.672, -7.761, 12.459], [0.011, -5.635, 12.455], [-1.217, -3.509, 12.454], [-2.444, -1.383, 12.457], [-3.672, -3.509, 12.454], [0.011, -1.383, 12.457], [0.011, -14.14, 12.461], [-2.444, -14.14, 12.461], [-2.472, -12.8, 15.866], [-3.7, -10.674, 15.865], [-0.016, -12.8, 15.869], [-1.244, -10.674, 15.863], [-2.472, -8.547, 15.853], [-3.7, -6.421, 15.839], [-0.016, -8.547, 15.853], [-1.244, -6.422, 15.842], [-2.472, -4.296, 15.838], [-3.699, -2.17, 15.848], [-0.017, -4.295, 15.84], [-1.244, -2.169, 15.852], [-1.244, -14.927, 15.859], [-3.699, -14.926, 15.861], [-2.471, -11.383, 15.867], [-3.699, -9.256, 15.857], [-0.017, -11.383, 15.867], [-1.244, -9.256, 15.858], [-2.472, -7.13, 15.844], [-3.7, -5.004, 15.836], [-0.017, -7.13, 15.843], [-1.244, -5.004, 15.84], [-2.472, -2.878, 15.846], [-3.699, -0.752, 15.855], [-0.016, -2.878, 15.846], [-1.244, -0.752, 15.859], [-1.244, -13.509, 15.866], [-3.699, -13.509, 15.866], [-2.664, -16.125, 19.484], [-5.327, -13.638, 19.454], [-2.252, -21.086, 19.497], [-4.913, -18.602, 19.5], [-1.848, -26.042, 19.449], [-4.508, -23.562, 19.464], [-5.126, -16.108, 21.778], [-2.874, -13.633, 21.761], [-4.707, -21.094, 21.786], [-2.461, -18.601, 21.789], [-4.303, -26.048, 21.757], [-2.049, -23.578, 21.77], [-2.668, -16.126, 24.485], [-5.327, -13.645, 24.485], [-2.258, -21.087, 24.485], [-4.918, -18.606, 24.485], [-1.849, -26.048, 24.485], [-4.509, -23.567, 24.485], [-5.123, -16.126, 26.962], [-2.872, -13.645, 26.962], [-4.714, -21.087, 26.962], [-2.463, -18.606, 26.962], [-4.304, -26.048, 26.962], [-2.054, -23.567, 26.962]]}, "notes_on_the_results": {"warnings": ["The film lies on a thinner slab than the surface energy is for, and wasn't tried on a thicker one.", "PET-MAD has no long-range dispersion, and widens the gaps between this crystal's layers. The lowest is held 6% too wide. DFT may have stopped before the upper ones closed, so a rise of the whole top layer isn't the film's doing, and the work to part may be a little low.", "The film lies far from the ceramic, and its relaxation tested each atom's force but not the net pull on the film. So it may lie a little high, which would make the work to part a little low."]}, "run_times": ["search of a film's placings with PET-MAD (136 atoms): 238 s on 16 vCPUs (AMD EPYC).", "r²SCAN+rVV10 relaxation of a slab, 5 runs (24 to 136 atoms): 48 to 1,687 s each on 16 vCPUs (AMD EPYC, Intel Xeon)."]}